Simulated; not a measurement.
{"formula": "Na2MnSnS4", "space_group": "C2", "property": "relaxed structure and formation energy", "method": {"name": "r²SCAN+rVV10", "program": "dft"}, "notes": ["A learned potential took the relaxation's first steps, and DFT finished it. No distortion of lower symmetry was looked for, except any that an order of spins or orbitals brings, so the crystal may be unstable against one.", "The values with spin–orbit coupling rest on a further run, with no atom moved and the spins started along c. All the others leave it out.", "The hull is built from a list of measured and predicted phases of these elements, in the same method. Most of those were relaxed by a learned potential and then loosely by DFT, which in a few left the potential's cell as it was.", "In our tests the cohesive energies of 22 transition metals missed by 0.4 eV per atom on average, and a compound carries its elements' errors in proportion.", "A label such as Na1 counts that element's sites, in the structure's order.", "Our list of phases has no other structure of this formula, so none was compared.", "Its gap is called direct or indirect in the zone of the magnetic cell, which is twice as large as the crystal's primitive cell and folds its bands.", "Without a U, the gap in r²SCAN+rVV10 of a compound with moments on an open d shell can be several times too narrow.", "r²SCAN+rVV10 can choose the wrong magnetic order, or give one to a crystal that really has none."], "caution": "Some of these results are doubtful; see the notes after them.", "values": {"formation_energy_eV_per_atom": -1.022, "energy_above_hull_meV_per_atom": 44, "cohesive_energy_eV_per_atom": 3.71, "band_gap_eV": 1.59, "gap_is_direct": false, "least_direct_gap_eV": 1.61, "density_g_per_cm3": 3.16, "volume_Å3_per_atom": 22.82, "magnetic_order": "antiferromagnetic", "kind_of_order_is_decided_in_this_method": true, "net_moment_μB_per_formula_unit": 0.0, "formation_energy_with_spin_orbit_eV_per_atom": -1.02, "band_gap_with_spin_orbit_eV": 1.59, "dimensions_of_bonding": 3, "is_polar": true, "nearest_neighbours_Å": {"Mn–S": 2.41, "Sn–S": 2.41, "Na–S": 2.73}, "neighbours": {"Na1": "6 S (2 at 2.73, 2 at 2.87 and 2 at 3.22 Å) [NaS₆ octahedron, uneven bonds, angles 78 to 104°]", "Na2": "6 S (2 at 2.88, 2 at 2.92 and 2 at 3.15 Å) [NaS₆ octahedron, angles 77 to 104°]", "Mn": "4 S (2 at 2.41 and 2 at 2.43 Å) [MnS₄, with angles of 94, 102, 114 and 151°]", "Sn": "4 S at 2.41 Å [SnS₄, with angles of 101, 105, 110 and 134°]", "S1": "1 Sn at 2.41 Å, 1 Mn at 2.41 Å (Sn–S–Mn 106°) and 3 Na (1 at 2.73, 1 at 2.92 and 1 at 3.15 Å)", "S2": "1 Sn at 2.41 Å, 1 Mn at 2.43 Å (Sn–S–Mn 112°) and 3 Na (1 at 2.87, 1 at 2.88 and 1 at 3.22 Å)"}, "shortest_distances_of_other_pairs_Å": {"Na–Sn": 3.65, "Na–Mn": 3.78, "Na–Na": 3.84, "Mn–Sn": 3.85}, "lowest_mixture_of_other_formulas": [{"formula": "Na2SnS3", "space_group": "C2/c", "share_of_atoms": 0.75, "formation_energy_eV_per_atom": -1.053, "structure_is_by_analogy": true}, {"formula": "MnS", "space_group": "F-43m", "share_of_atoms": 0.25, "formation_energy_eV_per_atom": -1.103, "structure_is_from": "the Materials Project"}], "energy_above_that_mixture_meV_per_atom": 44}, "measured": ["Measured on NaSn0.5Mn0.5S2 (alloy, trigonal, R-3m): band gap 0.7 eV."], "structure": {"cell": {"a": 8.5, "b": 8.515, "c": 6.593, "beta": 130.07}, "sites": [["Na", "2a", 0, 0, 0], ["Na", "2b", 0, 0.2313, 0.5], ["Mn", "2a", 0, 0.4487, 0], ["Sn", "2b", 0, 0.6831, 0.5], ["S", "4c", 0.2105, 0.5204, 0.4603], ["S", "4c", 0.2328, 0.7929, 0.939]], "relaxed_in": "r²SCAN+rVV10", "before_relaxation": {"source": "a calculated one, made by putting other elements into a structure from the Materials Project or the Crystallography Open Database and relaxing it with the learned potential PET-OMat", "space_group": "C2", "cell": {"a": 8.883, "b": 10.275, "c": 6.366, "beta": 133.94}, "sites": [["Na", "2a", 0, 0, 0], ["Na", "2b", 0, 0.2494, 0.5], ["Mn", "2a", 0, 0.4931, 0], ["Sn", "2b", 0, 0.742, 0.5], ["S", "4c", 0.2008, 0.6096, 0.4509], ["S", "4c", 0.2443, 0.8705, 0.9431]]}}, "notes_on_the_results": {"notes": ["The crystal's relaxation moved far from the starting structure.", "Through its 6 S, Na1 shares edges with 4 Na, 1 Mn and 2 Sn, and corners with 4 Na (Na–S–Na 163°), 4 Mn and 2 Sn. Through its 6 S, Na2 shares edges with 4 Na, 2 Mn and 1 Sn, and corners with 4 Na (Na–S–Na 165°), 2 Mn and 4 Sn. Through its 4 S, Mn shares edges with 3 Na, and corners with 6 Na and 4 Sn. Through its 4 S, Sn shares edges with 3 Na, and corners with 6 Na and 4 Mn.", "The formation energy is relative to bcc Na, antiferromagnetic δ-Mn (lower in r²SCAN+rVV10 than its usual form), grey Sn and orthorhombic S₈.", "The MnS in the mixture lies 13 meV per atom below its usual form, which is in space group Fm-3m (COD 9008675)."], "on_the_method": {"known_error": "On compounds with a large volume per atom in our tests, it missed measured formation enthalpies by 0.06 eV per atom and volumes by 1.7% on average. Its competing phases and elements may have used any of our builds. Put on one zero, their energies agreed within 0.13 meV per atom in nine of ten, but about one magnetic run in fifty ended in another state."}}, "run_times": {"relaxation_and_ground_state": ["r²SCAN+rVV10 single point, 15 runs (spin-polarised): from 6 s (8 atoms, 32 k-points, light settings) to 67 s (16 atoms, 96 k-points, light settings) on 4 vCPUs, summing to 6.2 min.", "r²SCAN+rVV10 single point, 3 runs (spin-polarised): from 4 s (16 atoms, 24 k-points, light settings) to 13 s (8 atoms, 200 k-points) on 16 vCPUs, summing to 29 s.", "r²SCAN+rVV10 single point (16 atoms, 108 k-points, spin-polarised): 3 s on one H100 GPU.", "r²SCAN+rVV10 relaxation (8 atoms, 48 k-points, spin-polarised, 12 steps): 13 s on 16 vCPUs (AMD EPYC).", "r²SCAN+rVV10 relaxation (8 atoms, 60 k-points, spin-polarised, 2 steps): 26 s on 4 vCPUs (Intel Xeon 6975P-C).", "r²SCAN+rVV10 single point with band energies, 2 runs (16 atoms, spin-polarised): 29 s (16 k-points, bands at 12 k-points) and 2.3 min (108 k-points, bands at 89 k-points) on 4 vCPUs (Intel Xeon).", "r²SCAN+rVV10 single point with band energies (16 atoms, 108 k-points, bands at 15 k-points, spin-polarised): 3 s on one H100 GPU.", "r²SCAN+rVV10+SOC single point with band energies (16 atoms, 16 k-points, bands at 12 k-points): 16 s on 16 vCPUs (AMD EPYC).", "Together these used 53 vCPU-minutes and 7 s of an H100."]}}